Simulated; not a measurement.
{"step": "MoO2Br2* → MoOBr2* + O*", "covered_by": "O*, 12 in the cell, or 10.7 a nm²", "face": "Mo(110)", "about": "Part of a network of reactions for the thermal atomic layer deposition of Mo on itself. The slab was cut from the crystal at rev-vdW-DF2's lattice (a = 3.149 Å), and is 6.7 Å thick, with its lowest 50% of atoms held. In rev-vdW-DF2's tests of this slab with Cl, CO and an adatom, a finer k-mesh than the energies' moved an energy of adsorption by up to 0.03 eV (1.5%), a wider cell (where the site was the same) by 0.02 eV (0.8%), and more held layers by 0.02 eV (0.9%), where the percentages are of those energies' mean size. ", "method": "Plane-wave PAW DFT in our DFT code. rev-vdW-DF2 made the structures and vibrations, from starts that learned potentials proposed, and r²SCAN+rVV10, optB88-vdW and RPBE are single points on those structures. optB88-vdW is close kin to rev-vdW-DF2, so their agreement shows little. RPBE has no dispersion, so it binds large fragments too weakly, to the slab and to each other. A star marks what is adsorbed. Energies are electronic, with no zero-point energy unless they say so. PET-MAD ran with D3 dispersion. The slab is Mo64, with its lowest 32 atoms held, in a cell of 1.12 nm² by 22.5 Å, with a dipole correction. Its k-mesh is 2×2 shifted for structures and 3×3 for energies, which are extrapolated from a Gaussian smearing of 0.2 eV. Each energy had a search for lower electronic states. rev-vdW-DF2's also tested for a magnet, and the other methods have spin only where it found one. In a bond or a structure the slab's atoms are marked (s) and the layer's (l), and z is from the slab's highest atom under the layer alone. Atoms count as bonded within 1.22 times the sum of their covalent radii plus 0.1 Å, and hollows of different stacking aren't told apart. Wavenumbers are with the slab held still, so by the reduced mass the stretch of a bond to one of its atoms is too low, by up to about half where that atom is much the lighter. The layer is held still too, so the stretch of a heavy atom's bond to one of its light atoms can be several times too low. The layer's copies are spectators, and whatever the equation names is added to them. Every structure has that same count, which stay whole on the slab but are arranged anew, and its energy is taken against the layer alone, as its own search arranged it, which needn't be the lowest way. What is added can squeeze the spectators into the rest of a small cell, which can cost more than on a wide face at this coverage. Only a metal atom that is added, bare or in a complex, may bond to spectators, and not if one of its ligands is their like. Any other bond to one counts as another species, and so as another step. Whether such a layer would form, or last at a process's temperature, isn't tested here. Each reactant and product is at its lowest found, in a cell of its own with the whole layer. But MoO2Br2* was sought by landing the free molecule, so a lower form may lie behind a barrier. A path may pass through such a form, and the values still count from the given one.", "the_layer_alone_in_rev-vdW-DF2": {"copies_by_their_bonds": {"O to 3 Mo": 11, "O to 4 Mo": 1}}, "search": "The learned potential PET-MAD began 18 scans and 40 guesses with the bonds half made, tried tops in 64 further arrangements of the spectators, and refined the lowest. DFT tried 2 of its lowest paths, and a lower one may exist. Moves between sites, of the spectators too, are taken to be faster than the step.", "known_errors": ["Against 15 barriers of small molecules on Ru, Rh, Ir and NiAl, derived from measurements (three are those of functionals that match molecular beams, one of them RPBE), the mean absolute error was 0.41 eV (46% of the mean size) in rev-vdW-DF2, 0.50 (55%) in r²SCAN+rVV10, 0.35 (39%) in optB88-vdW and 0.16 (18%) in RPBE. On average rev-vdW-DF2 put the 7 from the gas 0.56 eV (77%) too low, the 5 splittings on the surface 0.29 eV (31%) too low and the 3 recombinations 0.28 eV (22%) too high. In rev-vdW-DF2, 29 differences between them of over 0.2 eV (0.87 on average) were 58% off, and 86% had the right sign. So rev-vdW-DF2 missed our pass mark (0.2 eV and 25%, with differences under 50% off and 85% right in sign). RPBE met it. Trends between faces are barely tested. No measured case had a halogen, a precursor or a large ligand, or was on Mo or a silicide.", "In all 26 whole reactions that were checked against tabulated enthalpies (of metal halides, carbonyls and RuO₄), all four methods put the way from the gaseous precursor to the film too far uphill, by a mean 1.6 to 1.9 eV a molecule (47% to 57% of the mean size). Their spread doesn't show this error, and how it's shared among the steps is unknown.", "That check is of clean faces. Among spectators only two values were checked, water's binding among O on Ru and CO's barrier to burning among O on Rh (with 0.44 of a layer, against the measured 0.5), and the mean absolute error was 0.18 eV (20% of the mean size) in rev-vdW-DF2, 0.33 (37%) in r²SCAN+rVV10, 0.18 (21%) in optB88-vdW and 0.27 (30%) in RPBE. These are too few for a pass.", "A lower arrangement may exist. A fragment that is no step's reactant has seldom had such a start.", "Of 161 random states and tops on covered faces, a search twice as long from another seed found one lower by over 0.1 eV for 29 (18%), by 1.12 eV at most, and only a higher one for 25. It found one for 1 of the 2 that had none.", "In 14 random cases with no spin in the narrower cells, VASP's r²SCAN+rVV10 gave the saddles' heights over their two ends within 0.008 eV of this program's on average (1.0% of their mean size), and 0.04 eV at worst."], "outcome": "The top is a saddle that was converged on DFT's forces, with a negative curvature along its mode. DFT relaxations from its two sides gave the structures before and after it. Those could stop at 0.05 eV/Å, so either may be a shelf and no true minimum. The Mo–O distance is already 2.81 Å in the minimum before this saddle, which is past what counts as a bond. ", "top_above_the_reactants_eV": {"covered": {"rev-vdW-DF2": 0.64, "r²SCAN+rVV10": 0.72, "optB88-vdW": 0.65, "RPBE": 0.93, "range": "0.29 eV, 39% of their mean size (0.08 eV without RPBE)"}, "clean": {"rev-vdW-DF2": 0.36, "r²SCAN+rVV10": 0.34, "optB88-vdW": 0.34, "RPBE": 0.33}}, "top_above_the_free_molecule_eV": {"covered": {"r²SCAN+rVV10": -2.75, "optB88-vdW": -2.22, "RPBE": 0.1, "signs": "differ, but only by RPBE's"}, "clean": {"rev-vdW-DF2": -5.08, "r²SCAN+rVV10": -5.71, "optB88-vdW": -5.03, "RPBE": -2.97}}, "rise_of_the_top_from_the_clean_face_eV": {"rev-vdW-DF2": 2.77, "r²SCAN+rVV10": 2.96, "optB88-vdW": 2.81, "RPBE": 3.08, "range": "0.31 eV, 11% of their mean size (0.19 eV without RPBE)", "signs": "agree"}, "entrance": "PET-MAD pressed the molecule through the layer onto the slab and lifted it off in several ways, and DFT relaxed only the highest point of the lowest one or two, with the height of its centre held and springs that keep its bonds from stretching far, which can raise it. A point whose layer then moved by over 0.8 Å is passed over, so the easiest way in may be lower. It lay 2.1 Å from the slab, and at -0.49 eV against the free molecule in rev-vdW-DF2. So no clear barrier over the gas was seen, but the potential may hide one further in. In rev-vdW-DF2 it takes 1.7 eV/Å to hold it there, so it's on a steep slope, and the top lies elsewhere.", "rates": {"about": "By transition-state theory, at kT/h over the highest in free energy of the top and the two sides, with no tunnelling, diffusion or count of equivalent paths. Where two fragments meet, a constant is per site, and is to be multiplied by both coverages. The adsorbate's atoms vibrate harmonically on a rigid slab, with imaginary modes and those under 50 cm⁻¹ raised to that, which understates the entropy of what is loosely bound. They leave out the layer's own vibrations and the entropy of its arrangements. The products apart have no energy here, so no rise to them is counted.", "°C": [200, 300, 400], "forward": {"rev-vdW-DF2_zero_point_change_to_the_top_eV": -0.02, "rev-vdW-DF2_prefactor_over_the_top_at_300_°C_per_s": "2.3e+12", "log10_rate_constant_per_s": {"rev-vdW-DF2": [5.7, 6.9, 7.7], "r²SCAN+rVV10": [4.9, 6.2, 7.1], "optB88-vdW": [5.6, 6.8, 7.7], "RPBE": [2.6, 4.3, 5.5], "range": [3.1, 2.6, 2.2], "range_without_RPBE": [0.8, 0.7, 0.6]}}, "from_the_gas": {"about": "Of an ideal gas that is trapped at every collision, and then either leaves or takes this step, on 15 sites a nm². It assumes a free way to where the path begins, which may be a ready hole in the layer, so the real chance may be orders of magnitude lower.", "collisions_per_site_and_s_at_10_Pa": [4800.0, 4300.0, 4000.0], "log10_chance_per_collision_if_the_way_in_is_free": {"rev-vdW-DF2": [0.0, 0.0, 0.0], "r²SCAN+rVV10": [0.0, 0.0, 0.0], "optB88-vdW": [0.0, 0.0, 0.0], "RPBE": [-7.9, -7.6, -7.3], "range": [7.9, 7.6, 7.3], "range_without_RPBE": [0.0, 0.0, 0.0]}}}, "in_rev-vdW-DF2": {"apart": {"MoO2Br2*": "Mo to 4 Mo; Br to 1 Mo; O to 3 Mo (×2)", "O*": "O to 3 Mo"}, "along_the_path": {"before": {"eV_against_the_top_on_the_structures_mesh": -0.03, "parting_Mo1–O5_Å": 2.81, "bonded": "Mo to 4 Mo; Br to 2 Mo; O to 3 Mo; O to 4 Mo"}, "top": {"eV_against_the_top_on_the_structures_mesh": 0.0, "parting_Mo1–O5_Å": 2.94, "bonded": "Mo to 4 Mo; Br to 2 Mo; O to 3 Mo; O to 4 Mo"}, "after": {"eV_against_the_top_on_the_structures_mesh": -0.28, "parting_Mo1–O5_Å": 3.15, "bonded": "Mo to 4 Mo; Br to 2 Mo; O to 3 Mo (×2)"}}, "at_the_top": {"bonds_to_the_slab_Å": {"Mo1–Mo(s)": [2.6, 2.7, 2.71, 2.92], "Br2–Mo(s)": [2.77, 2.99], "O4–Mo(s)": [2.08, 2.1, 2.36], "O5–Mo(s)": [2.05, 2.07, 2.11, 2.48]}, "own_bonds_Å": {"Mo1–Br2": 2.57, "Mo1–Br3": 2.4, "Mo1–O4": 1.99}, "bader_charge_e": -1.79, "bader_charges_e": {"Mo1": 1.01, "Br2": -0.34, "Br3": -0.36, "O4": -1.05, "O5": -1.05}, "work_function_eV": {"the_layer_alone": 5.94, "with_it": 5.96}, "wavenumbers_cm-1": "34 43 81 91 107 118 157 213 227 294 409 412 414 484 510", "to_the_nearest_spectators_Å": ["O5–O(l) 2.57", "O5–O(l) 2.70", "Br2–O(l) 2.92"], "structure_Å": "Mo1 0.00 0.00 1.82; Br2 -2.45 -0.58 2.32; Br3 0.80 -1.06 3.82; O4 -0.18 1.89 1.23; O5 2.80 -0.26 0.96; Mo(s) -1.21 -1.40 0.00; Mo(s) -1.62 1.35 -0.20; Mo(s) 1.38 -1.39 -0.04; Mo(s) 1.27 1.35 -0.15; Mo(s) -3.96 -1.31 -0.16; Mo(s) 0.02 3.84 -0.08; Mo(s) 4.15 -1.42 -0.17; Mo(s) 4.00 1.22 0.22; O(l) 2.58 2.30 1.06; O(l) 5.49 -0.13 0.84; O(l) -1.47 -3.05 1.12"}}, "doubts": ["Some of these results are doubtful; see the notes after them."], "notes_on_the_results": {"doubts": ["On PET-MAD 14 of 56 starts of MoO2Br2* broke up, so it may split where it reaches the slab, as most of those starts put it in a ready hole in the layer. Its state is only the lowest that stayed whole.", "On PET-MAD 97 of 112 starts of MoO2Br2* on the clean face broke up, so it may split as it lands. Its state is only the lowest that stayed whole.", "On a rigid slab the saddle has no imaginary mode, so its lowest one is left out of the rates."]}, "run_times": ["a search for a fragment's layers with the learned potential PET-MAD (89 atoms): 1,288 s on 16 vCPUs (AMD EPYC).", "anneals by molecular dynamics, and relaxations with a learned potential, and not DFT (76 atoms): 125 s on one shared H100.", "relaxations with a learned potential, and not DFT (76 atoms): 2 s on one shared H100.", "rev-vdW-DF2 relaxation of a slab in our DFT code, 5 runs (76 atoms): 40 to 62 s each on 16 vCPUs (AMD EPYC).", "rev-vdW-DF2 single point on a slab in our DFT code, with a search for lower electronic states, 3 runs (76 to 81 atoms): 17 to 473 s each on 16 vCPUs (AMD EPYC).", "a search for a fragment's poses with the learned potential PET-MAD (69 atoms): 492 s on 16 vCPUs (AMD EPYC).", "a search for a step's saddles with the learned potential PET-MAD, 2 runs (69 to 81 atoms): 865 to 881 s each on 16 vCPUs (AMD EPYC).", "a search for a fragment's poses among spectators with the learned potential PET-MAD (81 atoms): 668 s on 16 vCPUs (AMD EPYC).", "rev-vdW-DF2 search for a saddle and its ends in our DFT code, with the learned potential PET-MAD choosing the steps, 3 runs (81 atoms): 519 to 3,441 s each on 16 vCPUs (AMD EPYC, Intel Xeon).", "r²SCAN+rVV10 single point on a slab in our DFT code, with a search for lower electronic states, 2 runs (76 to 81 atoms): 117 to 179 s each on 16 vCPUs (AMD EPYC).", "optB88-vdW single point on a slab in our DFT code, with a search for lower electronic states, 2 runs (76 to 81 atoms): 35 to 100 s each on 16 vCPUs (AMD EPYC, Intel Xeon).", "RPBE single point on a slab in our DFT code, with a search for lower electronic states, 2 runs (76 to 81 atoms): 31 to 73 s each on 16 vCPUs (AMD EPYC, Intel Xeon).", "rev-vdW-DF2 force constants of an adsorbate by finite differences in our DFT code (81 atoms): 436 s on 16 vCPUs (AMD EPYC)."]}